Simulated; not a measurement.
{"formula": "SrBr2", "space_group": "Pnma", "property": "phonon spectrum", "method": {"name": "harmonic phonons by finite displacements in r²SCAN+rVV10", "program": "The DFT code for the forces and phonopy 4.13 for the interpolation, with our own scripts for the force constants and sums", "known_error": "In our tests of r²SCAN on insulators without moments, the highest optical frequency at Γ, without any longitudinal shift, was typically 1.3% from the measured one (91 crystals) and the entropy at 298 K 1.2% (62), with nine in ten within about 6 and 4%, but one soft polar mode was 30% too low."}, "notes": ["The force constants are from frozen waves at 12 distinct wavevectors, on a superlattice that is at least 15 Å across.", "The LO–TO splitting is from Born charges and ε∞ found by perturbation theory with r²SCAN.", "The optical frequencies at Γ are without the shift of the longitudinal modes.", "The sums over the modes are given whether or not the crystal survives to each temperature, and leave out anharmonicity and thermal expansion.", "An instability between the calculated wavevectors could be missed, as could a weak one to a uniform strain.", "The Debye temperature is that of a Debye spectrum with the same mean frequency, and can lie far from the usual one, which rests on the sound waves.", "The dispersion's lines are in the reciprocal axes of the conventional cell, and run from Γ up to the wave that doubles the primitive cell. A point with * is interpolated, which is least sure for the lowest branches, and can make a real mode imaginary. At ζ = 0 the longitudinal modes have their shift for that direction.", "Wavevectors q are in the reciprocal axes of the conventional cell.", "The remaining notes are on the crystal's structure and ground state.", "A real form can lie above another if it is made at high pressure or temperature. DFT can also misrank two forms, as r²SCAN puts rutile above anatase, and hcp Co above bcc.", "The gap of a halide in r²SCAN+rVV10 is typically 25 to 35% too narrow, by our tests."], "values": {"has_imaginary_modes": false, "highest_frequency_cm-1": 184, "optical_frequencies_at_gamma_cm-1": [32, 41, 51, 56, 57, 59, 74, 74, 82, 82, 86, 87, 90, 97, 99, 101, 110, 116, 121, 126, 126, 131, 131, 131, 133, 134, 135, 135, 142, 145, 152, 152, 159], "highest_longitudinal_frequency_at_gamma_cm-1": 184, "frequencies_at_zone_boundary_cm-1": {"q = (1/2, 0, 0)": [21, 21, 26, 26, 43, 43, 57, 57, 60, 60, 78, 78, 84, 84, 91, 91, 99, 99, 109, 109, 111, 111, 128, 128, 131, 131, 134, 134, 134, 134, 141, 141, 151, 151, 174, 174], "q = (0, 0, 1/2)": [32, 32, 35, 35, 46, 46, 53, 53, 64, 64, 79, 79, 94, 94, 95, 95, 100, 100, 102, 102, 111, 111, 123, 123, 130, 130, 131, 131, 132, 132, 141, 141, 151, 151, 175, 175], "q = (1/2, 0, 1/2)": [34, 34, 35, 35, 45, 45, 53, 53, 68, 68, 81, 81, 94, 94, 95, 95, 101, 101, 104, 104, 112, 112, 112, 112, 131, 131, 132, 132, 132, 132, 139, 139, 161, 161, 170, 170], "q = (0, 1/2, 1/2)": [46, 46, 50, 50, 56, 56, 60, 60, 81, 81, 86, 86, 89, 89, 96, 96, 100, 100, 104, 104, 115, 115, 121, 121, 122, 122, 135, 135, 138, 138, 141, 141, 145, 145, 146, 146], "q = (1/2, 1/2, 1/2)": [49, 49, 49, 49, 60, 60, 60, 60, 84, 84, 84, 84, 93, 93, 93, 93, 99, 99, 99, 99, 112, 112, 112, 112, 132, 132, 132, 132, 141, 141, 141, 141, 145, 145, 145, 145], "q = (0, 1/2, 0)": [53, 53, 56, 56, 61, 61, 62, 62, 74, 74, 76, 76, 83, 83, 87, 87, 96, 96, 97, 97, 108, 108, 121, 121, 130, 130, 134, 134, 139, 139, 139, 139, 156, 156, 157, 157], "q = (1/2, 1/2, 0)": [54, 54, 54, 54, 62, 62, 62, 62, 77, 77, 77, 77, 86, 86, 86, 86, 96, 96, 96, 96, 110, 110, 110, 110, 134, 134, 134, 134, 139, 139, 139, 139, 157, 157, 157, 157]}, "dispersion_cm-1": {"(ζ, 0, 0)": {"ζ = 0": [0, 0, 0, 32, 41, 51, 57, 57, 59, 74, 74, 82, 83, 86, 87, 90, 97, 101, 101, 110, 116, 121, 126, 126, 131, 131, 131, 133, 135, 135, 142, 145, 150, 152, 159, 184], "ζ = 1/4*": [11, 14, 23, 29, 36, 54, 55, 57, 59, 69, 76, 79, 82, 86, 88, 92, 98, 100, 103, 110, 114, 117, 127, 128, 131, 131, 132, 133, 134, 135, 140, 144, 150, 152, 164, 181], "ζ = 1/2": [21, 21, 26, 26, 43, 43, 57, 57, 60, 60, 78, 78, 84, 84, 91, 91, 99, 99, 109, 109, 111, 111, 128, 128, 131, 131, 134, 134, 134, 134, 141, 141, 151, 151, 174, 174]}, "(0, ζ, 0)": {"ζ = 0": [0, 0, 0, 32, 41, 51, 56, 57, 59, 74, 74, 82, 83, 86, 87, 90, 99, 99, 101, 110, 116, 121, 126, 126, 131, 131, 133, 134, 135, 135, 142, 145, 152, 152, 159, 181], "ζ = 1/4": [28, 31, 38, 46, 52, 54, 63, 70, 71, 73, 73, 81, 85, 86, 87, 93, 96, 96, 98, 104, 109, 115, 121, 123, 125, 134, 135, 135, 139, 139, 142, 143, 143, 154, 157, 174], "ζ = 1/2": [53, 53, 56, 56, 61, 61, 62, 62, 74, 74, 76, 76, 83, 83, 87, 87, 96, 96, 97, 97, 108, 108, 121, 121, 130, 130, 134, 134, 139, 139, 139, 139, 156, 156, 157, 157]}, "(0, 0, ζ)": {"ζ = 0": [0, 0, 0, 32, 41, 51, 56, 57, 59, 74, 74, 82, 83, 86, 87, 90, 97, 99, 101, 110, 116, 121, 126, 126, 131, 131, 133, 134, 135, 135, 138, 145, 152, 152, 159, 184], "ζ = 1/4*": [16, 16, 35, 42, 43, 46, 53, 54, 57, 67, 75, 83, 87, 90, 91, 97, 100, 101, 105, 107, 108, 116, 119, 127, 131, 131, 131, 133, 134, 135, 141, 147, 148, 152, 165, 181], "ζ = 1/2": [32, 32, 35, 35, 46, 46, 53, 53, 64, 64, 79, 79, 94, 94, 95, 95, 100, 100, 102, 102, 111, 111, 123, 123, 130, 130, 131, 131, 132, 132, 141, 141, 151, 151, 175, 175]}}, "density_of_states": {"bin_width_cm-1": 10, "percent_of_modes": [0, 0, 1, 3, 5, 8, 6, 5, 8, 11, 9, 6, 4, 16, 8, 4, 2, 1, 0]}, "mean_frequency_cm-1": 101, "mean_frequency_by_element_cm-1": {"Sr": 110, "Br": 96}, "debye_temperature_of_the_mean_frequency_K": 193, "widest_gap_cm-1": 0, "zero_point_energy_meV_per_atom": 18.7, "vibrational_free_energy_meV_per_atom": {"50 K": 17, "100 K": 10, "200 K": -20, "298 K": -62, "600 K": -234, "1000 K": -522}, "vibrational_entropy_J_per_K_mol_atoms": {"50 K": 8.1, "100 K": 20.2, "200 K": 35.8, "298 K": 45.4, "600 K": 62.7, "1000 K": 75.4}, "isochoric_heat_capacity_J_per_K_mol_atoms": {"50 K": 13.3, "100 K": 20.7, "200 K": 23.8, "298 K": 24.4, "600 K": 24.8, "1000 K": 24.9}, "isochoric_specific_heat_at_298_K_J_per_g_K": 0.296, "mean_on_site_force_constant_N_per_m": {"Sr": 72, "Br": 48}, "rms_displacement_along_one_axis_at_298_K_Å": {"Sr": 0.131, "Br": 0.138}, "rms_displacement_along_one_axis_at_0_K_Å": {"Sr": 0.048, "Br": 0.051}, "rms_displacement_by_axis_at_298_K_Å": {"Sr": {"a": 0.132, "b": 0.129, "c": 0.131}, "Br": {"a": 0.136, "b": 0.144, "c": 0.134}}}, "measured": ["Measured on SrBr2 (P4/n): heat capacity 76.5 J/(mol K) (298.15 K).", "Measured on SrBr2 (P4/n): heat capacity 18.01 cal/(mol K) (298 K).", "Measured on SrBr2 (P4/n): standard entropy 135.1 J/(mol K), or 45.03 J/(K·mol of atoms) (298 K).", "Measured on SrBr2 (P4/n): standard entropy 135.1 J/(mol K) (298 K).", "Measured on SrBr2 (P4/n): standard entropy 141.4 J/(mol K) (298.15 K)."], "structure": {"cell": {"a": 11.279, "b": 4.675, "c": 7.753}, "sites": [["Sr", "4c", 0.1684, 0.25, 0.1377], ["Br", "4c", 0.3781, 0.25, 0.8833], ["Br", "4c", 0.3905, 0.25, 0.3817]], "relaxed_in": "r²SCAN+rVV10", "starting_structure": "a calculated one from the Materials Project"}, "ground_state": {"method": "r²SCAN+rVV10", "program": "dft", "energy_above_hull_meV_per_atom": 12, "magnetic_order": "none"}, "notes_on_the_results": {"notes": ["The zone's boundary is listed only where a wave doubles the cell. The softest mode there has 64% of its kinetic energy on Br and 36% on Sr, and moves the atoms mostly along c.", "The spectrum has no gap wider than 6 cm⁻¹.", "The remaining notes are on the crystal's structure and ground state.", "The crystal lies 12 meV per atom above another structure of this formula, a measured one (COD 1535424) in space group P4/n."]}, "run_times": {"this_property": ["r²SCAN+rVV10 single point, 13 runs (12 atoms, 32 k-points): 16 to 21 s each on 4 vCPUs (AMD EPYC), summing to 4.1 min.", "r²SCAN+rVV10 single point, 58 runs: from 7 s (24 atoms, 16 k-points) to 46 s (48 atoms, 8 k-points) on 16 vCPUs, summing to 15 min.", "r²SCAN DFPT permittivity and Born charges with their ground state (12 atoms, 30 k-points, further k-points of its own for the field's response): 17 s on 16 vCPUs (AMD EPYC).", "phonopy, phonon spectrum and thermal properties from given force constants (12 atoms): 3 s on 4 vCPUs (Intel Xeon).", "phonopy, phonon density of states from given force constants (12 atoms): 2 s on 4 vCPUs (Intel Xeon).", "phonopy, phonon dispersion from given force constants (12 atoms): 1 s on 4 vCPUs (Intel Xeon).", "Together these used 4.2 vCPU-hours."]}}